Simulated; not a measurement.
{"material": "amorphous SiO₂/largely crystalline HfO₂ with an oxide layer of 50% Dy and 50% Sr", "family": "dipole layers between amorphous silica and largely crystalline hafnia", "design": {"dopant": "Dy", "codopant": "Sr", "share": 50}, "added_cations_1e14_per_cm2": {"Dy": 3.63, "Sr": 3.63}, "method": "Learned potentials made this structure. NEP89 quenched the two films, and PET-MAD relaxed them, and then, with every mass set to 25 u, melted the middle of the stack at 5000 K, held it at 3200 K for 4.5 ps, cooled it to 1400 K in 9 ps and then to 100 K, and relaxed it. r²SCAN in our DFT code at 500 eV (PAW, Γ point, dipole correction) then relaxed it for up to 12 steps, towards 0.12 eV/Å. Atoms tagged 0 stayed where the potentials put them, and those tagged 2 moved as one body. The undoped stacks' and crystalline oxides' values were calculated beforehand in our DFT code, with the same PAW files. A threshold shift is the vacuum step of a blank, which is the same stack with a layer of HfO₂, less this stack's. The learned potential is poor for open 4f shells, so it melted Y in place of Dy, and only the DFT relaxation tells the two apart. There Dy is trivalent, with its 4f electrons held in the core, so their levels are left out of the gap.", "check_against_measurements": "This method missed its check: for six elements, differences between mean shifts were 0.32 V off, where 0.25 was allowed and predicting no change gives 0.44. That supports a large change's direction, and not its size. The other quantities are unchecked. Measured with Dy alone, in other stacks: about −0.25 V from a 1 nm cap, of which an unknown share reached the interface (Van Elshocht et al., Journal of Vacuum Science and Technology B 27, 209, 2009). Measured with Sr alone, in other stacks: the most negative of five caps of unknown dose (Kirsch et al., Applied Physics Letters, 2008), whose shifts were 0.25 to 0.6 V in size (Sivasubramani et al., VLSI Symposium 2007).", "limits": "There is no silicon channel, gate metal or fixed charge, and the layer was put at the interface by hand. The potentials have no explicit long-range electrostatics. PET-MAD's energies favour large dipoles more than r²SCAN's do, so it probably exaggerates differences between layers. The slab's free faces can set its gap. The melt's height is fixed by an assumed volume for each oxide, which the added thickness mostly repeats.", "note": "This is one small glass. Its step scatters from glass to glass by 0.6 to 1.2 V, depending on the layer, so only the mean of many is a prediction. A state's shares are as our DFT code divides it among the atoms, and another division would give other shares.", "caution": "Some of these results are doubtful; see the notes after them.", "zero_of_the_shifts": "The blank only adds HfO₂ to HfO₂, which should shift nothing, yet its vacuum step lies 0.26 ± 0.05 V from that of the stack with no layer, for an unknown cause. So the zero of these shifts is unsure by about that much, and those from the blank were mostly more negative than the measured ones.", "threshold_shift_of_all_cells_V": {"mean": -0.905, "standard_error": 0.085, "cells": 127, "mean_from_the_stack_with_no_layer": -0.65}, "r2SCAN": {"vacuum_step_hafnia_less_silica_eV": 0.011, "slab_gap_eV": 3.939, "highest_filled_state_shares": {"O": 0.95, "Si": 0.0, "Hf": 0.05, "Sr": 0.0, "Dy": 0.0}, "lowest_empty_state_shares": {"O": 0.66, "Si": 0.2, "Hf": 0.01, "Sr": 0.1, "Dy": 0.04}, "threshold_shift_V": -1.581, "largest_force_left_eV_per_angstrom": 0.109, "dopants": {"Dy": {"effective_coordination_number": 5.33, "oxygen_bond_angstrom": 2.267, "share_of_its_oxygens_on_Si": 0.55, "share_of_its_oxygens_on_Hf": 0.5}, "Sr": {"effective_coordination_number": 5.01, "oxygen_bond_angstrom": 2.523, "share_of_its_oxygens_on_Si": 0.68, "share_of_its_oxygens_on_Hf": 0.45}}, "Si_O_Si_bridges": 40, "oxygens_on_one_Si": 16, "O_O_bonds": 0}, "structure_from_the_learned_potentials": {"cell_angstrom": [10.5, 10.5, 29.0], "elements": "O Si Si O O Si Si O O Si O O O O O O Si Si O O O O O Si O O O O O Si O O Si Si Si O O O O O Si O Si O O Si O Si O O O O O O Si Si Si O Si O Si O O O O O Si Si Si O O O O O O O Hf O O Hf Hf O Hf O Hf O O Hf O O O Hf O O Hf O Hf O O Hf O O O O Hf O O O Hf Hf O O O Hf O Hf O Hf O O O Hf O Hf O Hf O O O Hf O O Hf O O Hf O Hf O O O Hf O O Sr O Dy Sr Dy O O O O Dy O Dy Sr Sr O O O O", "tags": "011101101001001000001100111100000101100011010011010001100011010011011000122121121211212112122221111211222212211222212111211221121211122122112122111111111111111111", "positions_angstrom": [[3.617, 1.126, 7.286], [0.798, 0.55, 11.351], [8.352, 0.484, 11.765], [8.304, 1.094, 10.215], [2.63, 7.328, 5.459], [6.592, 4.674, 10.903], [2.954, 2.432, 11.53], [6.095, 4.151, 5.696], [8.954, 8.091, 12.879], [1.507, 3.139, 6.082], [9.418, 0.23, 5.913], [1.917, 8.176, 9.901], [2.141, 4.634, 5.843], [0.182, 6.115, 5.905], [6.078, 3.224, 10.151], [10.441, 2.784, 5.75], [6.279, 2.517, 5.887], [1.749, 6.162, 6.235], [7.219, 9.412, 6.765], [8.988, 1.961, 7.836], [3.882, 1.456, 12.44], [9.911, 0.199, 12.124], [2.459, 2.173, 5.185], [8.832, 9.543, 6.866], [4.14, 0.965, 17.962], [4.332, 8.53, 10.847], [7.973, 7.422, 10.491], [2.574, 7.287, 12.407], [9.32, 8.074, 6.47], [2.61, 7.685, 8.555], [4.846, 8.746, 6.226], [6.202, 2.205, 7.486], [6.778, 5.261, 6.687], [7.632, 8.047, 11.975], [9.443, 6.507, 6.841], [0.367, 0.865, 9.793], [7.466, 1.416, 12.673], [1.699, 2.822, 7.677], [9.465, 6.393, 8.473], [7.808, 2.2, 5.435], [3.81, 3.593, 15.67], [5.605, 6.036, 10.548], [3.26, 8.761, 6.003], [10.32, 6.248, 11.015], [5.09, 1.649, 5.17], [9.194, 1.832, 6.211], [3.095, 1.808, 9.915], [2.674, 8.448, 11.306], [9.324, 9.931, 8.364], [8.104, 4.9, 10.406], [3.969, 6.852, 8.869], [2.619, 8.9, 7.48], [6.53, 4.688, 8.187], [1.931, 9.875, 11.72], [9.348, 4.972, 15.476], [3.077, 2.262, 8.313], [6.088, 8.315, 7.132], [6.265, 6.781, 6.642], [9.051, 6.24, 10.075], [1.428, 1.921, 11.964], [3.602, 1.123, 5.655], [3.217, 3.989, 11.748], [8.343, 5.433, 6.342], [1.749, 6.509, 7.843], [6.384, 7.492, 12.825], [7.39, 9.654, 11.579], [5.746, 3.326, 8.564], [9.404, 0.898, 9.036], [5.123, 7.429, 9.825], [5.972, 8.356, 8.765], [3.092, 10.142, 5.152], [4.138, 3.494, 8.413], [4.165, 9.799, 19.82], [0.322, 7.904, 21.824], [0.37, 9.655, 23.779], [9.152, 4.647, 18.675], [1.736, 9.653, 22.304], [7.057, 0.898, 18.246], [2.539, 9.953, 16.029], [6.985, 2.646, 22.322], [0.266, 8.119, 19.66], [5.574, 0.901, 21.834], [0.297, 2.705, 16.38], [8.889, 3.39, 15.767], [9.577, 4.397, 23.414], [1.066, 6.192, 19.934], [8.429, 9.651, 23.844], [2.917, 2.531, 18.449], [3.744, 8.045, 17.885], [8.097, 4.396, 22.036], [9.006, 7.526, 18.987], [6.985, 6.147, 22.322], [3.172, 9.651, 23.838], [8.431, 6.15, 23.844], [1.736, 2.652, 22.301], [9.673, 1.77, 17.815], [5.369, 4.409, 19.736], [2.299, 2.874, 15.623], [1.265, 3.785, 18.019], [6.988, 9.648, 22.318], [1.527, 9.727, 20.124], [6.737, 9.638, 20.134], [5.615, 2.646, 23.795], [5.57, 4.396, 21.836], [1.735, 6.153, 22.304], [2.851, 7.904, 22.02], [8.932, 9.488, 16.628], [8.1, 7.898, 22.031], [9.575, 7.899, 23.414], [0.275, 4.271, 19.729], [6.724, 6.053, 20.137], [5.571, 7.892, 21.835], [8.43, 2.646, 23.848], [9.577, 0.9, 23.413], [5.616, 6.145, 23.795], [5.464, 0.833, 19.65], [0.32, 4.402, 21.823], [0.195, 1.019, 19.644], [9.514, 9.905, 19.587], [1.538, 1.014, 18.076], [0.372, 2.652, 23.78], [8.055, 2.748, 18.641], [6.786, 2.61, 20.219], [4.318, 4.4, 23.416], [5.615, 9.649, 23.785], [7.751, 6.112, 18.304], [6.667, 4.267, 18.138], [2.854, 0.901, 22.018], [9.48, 2.614, 20.138], [4.318, 7.9, 23.416], [0.416, 4.832, 15.831], [3.928, 3.915, 17.274], [2.889, 9.763, 18.172], [2.85, 4.405, 22.02], [0.371, 6.15, 23.781], [0.426, 9.569, 16.076], [0.324, 0.906, 21.822], [4.32, 0.899, 23.415], [6.712, 7.872, 17.854], [1.598, 2.628, 20.195], [8.102, 0.899, 22.028], [7.94, 9.468, 18.393], [3.173, 2.652, 23.831], [3.173, 6.154, 23.836], [6.91, 3.0, 14.266], [3.981, 4.961, 14.802], [0.151, 6.785, 13.074], [2.473, 6.099, 17.422], [5.099, 7.806, 19.579], [4.281, 2.67, 19.883], [0.322, 8.158, 14.819], [4.681, 2.365, 15.084], [0.514, 1.009, 15.239], [2.801, 1.021, 14.587], [4.059, 5.778, 19.452], [4.3, 5.623, 12.756], [7.868, 7.862, 15.029], [5.523, 0.656, 10.966], [1.035, 8.54, 17.82], [6.192, 4.457, 12.433], [8.387, 5.954, 16.373], [9.124, 5.478, 13.973]]}, "structure_after_r2SCAN": {"cell_angstrom": [10.5, 10.5, 29.0], "elements": "O Si Si O O Si Si O O Si O O O O O O Si Si O O O O O Si O O O O O Si O O Si Si Si O O O O O Si O Si O O Si O Si O O O O O O Si Si Si O Si O Si O O O O O Si Si Si O O O O O O O Hf O O Hf Hf O Hf O Hf O O Hf O O O Hf O O Hf O Hf O O Hf O O O O Hf O O O Hf Hf O O O Hf O Hf O Hf O O O Hf O Hf O Hf O O O Hf O O Hf O O Hf O Hf O O O Hf O O Sr O Dy Sr Dy O O O O Dy O Dy Sr Sr O O O O", "tags": "011101101001001000001100111100000101100011010011010001100011010011011000122121121211212112122221111211222212211222212111211221121211122122112122111111111111111111", "positions_angstrom": [[3.617, 1.126, 7.286], [0.929, 0.648, 11.3], [8.491, 0.478, 11.787], [8.352, 1.049, 10.224], [2.63, 7.328, 5.459], [6.692, 4.693, 10.824], [3.066, 2.538, 11.49], [6.095, 4.151, 5.696], [9.016, 7.909, 12.967], [1.507, 3.139, 6.082], [9.418, 0.23, 5.913], [1.939, 8.191, 9.899], [2.141, 4.634, 5.843], [0.182, 6.115, 5.905], [6.145, 3.225, 10.131], [10.441, 2.784, 5.75], [6.279, 2.517, 5.887], [1.749, 6.162, 6.235], [7.219, 9.412, 6.765], [8.988, 1.961, 7.836], [4.01, 1.538, 12.38], [10.065, 0.247, 12.104], [2.459, 2.173, 5.185], [8.832, 9.543, 6.866], [4.968, 1.361, 17.686], [4.384, 8.549, 10.807], [8.089, 7.431, 10.521], [2.663, 7.343, 12.357], [9.32, 8.074, 6.47], [2.61, 7.685, 8.555], [4.846, 8.746, 6.226], [6.202, 2.205, 7.486], [6.778, 5.261, 6.687], [7.722, 7.99, 12.022], [9.443, 6.507, 6.841], [0.418, 0.907, 9.741], [7.632, 1.444, 12.684], [1.699, 2.822, 7.677], [9.465, 6.393, 8.473], [7.808, 2.2, 5.435], [4.58, 4.014, 15.595], [5.698, 6.036, 10.446], [3.26, 8.761, 6.003], [10.437, 6.263, 10.995], [5.09, 1.649, 5.17], [9.194, 1.832, 6.211], [3.172, 1.818, 9.899], [2.734, 8.514, 11.274], [9.324, 9.931, 8.364], [8.21, 4.895, 10.339], [3.969, 6.852, 8.869], [2.619, 8.9, 7.48], [6.53, 4.688, 8.187], [2.063, 9.978, 11.607], [9.89, 5.082, 15.387], [3.077, 2.262, 8.313], [6.088, 8.315, 7.132], [6.265, 6.781, 6.642], [9.148, 6.249, 10.084], [1.52, 2.058, 11.835], [3.602, 1.123, 5.655], [3.413, 4.07, 11.737], [8.343, 5.433, 6.342], [1.749, 6.509, 7.843], [6.359, 7.461, 12.687], [7.553, 9.627, 11.716], [5.746, 3.326, 8.564], [9.44, 0.899, 9.031], [5.136, 7.427, 9.804], [5.972, 8.356, 8.765], [3.092, 10.142, 5.152], [4.138, 3.494, 8.413], [5.055, 10.235, 19.588], [1.244, 8.326, 21.598], [1.293, 10.077, 23.552], [10.032, 5.097, 18.473], [2.658, 10.075, 22.078], [7.904, 1.3, 18.031], [3.333, 10.158, 15.807], [7.907, 3.068, 22.096], [1.156, 8.507, 19.461], [6.496, 1.323, 21.608], [1.114, 2.962, 16.276], [9.449, 3.628, 16.055], [10.499, 4.819, 23.188], [1.974, 6.601, 19.711], [9.351, 10.073, 23.618], [3.76, 2.929, 18.22], [4.661, 8.478, 17.663], [9.019, 4.818, 21.809], [9.893, 7.949, 18.792], [7.907, 6.569, 22.096], [4.094, 10.073, 23.612], [9.353, 6.572, 23.618], [2.658, 3.074, 22.075], [10.511, 2.002, 17.679], [6.247, 4.817, 19.513], [3.163, 3.145, 15.758], [2.078, 4.21, 17.8], [7.91, 10.07, 22.092], [2.444, 10.118, 19.863], [7.62, 10.062, 19.932], [6.537, 3.068, 23.568], [6.492, 4.818, 21.61], [2.657, 6.575, 22.078], [3.773, 8.325, 21.794], [9.788, 9.919, 16.472], [9.022, 8.32, 21.804], [10.497, 8.321, 23.188], [1.144, 4.688, 19.523], [7.621, 6.482, 19.921], [6.493, 8.314, 21.609], [9.352, 3.068, 23.621], [10.499, 1.322, 23.187], [6.538, 6.567, 23.568], [6.332, 1.272, 19.422], [1.242, 4.824, 21.596], [1.073, 1.424, 19.452], [10.416, 10.289, 19.487], [2.382, 1.422, 17.839], [1.294, 3.074, 23.553], [8.93, 3.169, 18.348], [7.68, 3.054, 19.964], [5.24, 4.822, 23.19], [6.537, 10.071, 23.559], [8.64, 6.527, 18.13], [7.531, 4.731, 17.921], [3.776, 1.323, 21.792], [10.369, 3.044, 19.88], [5.241, 8.321, 23.19], [1.004, 4.916, 15.406], [4.852, 4.35, 17.17], [3.738, 10.148, 17.978], [3.772, 4.827, 21.794], [1.293, 6.572, 23.554], [1.223, 9.799, 15.813], [1.247, 1.328, 21.596], [5.242, 1.321, 23.188], [7.615, 8.322, 17.653], [2.492, 3.039, 19.962], [9.024, 1.321, 21.801], [8.857, 9.913, 18.283], [4.095, 3.074, 23.604], [4.095, 6.576, 23.609], [7.684, 3.347, 14.043], [4.406, 5.404, 14.795], [0.372, 6.764, 13.049], [3.418, 6.532, 17.298], [6.016, 8.243, 19.378], [5.16, 3.067, 19.639], [0.831, 8.42, 14.552], [5.456, 2.88, 14.866], [1.365, 1.325, 15.083], [3.646, 1.362, 14.608], [4.973, 6.235, 19.26], [4.578, 5.856, 12.707], [8.386, 8.449, 15.202], [5.67, 0.664, 10.983], [1.879, 8.868, 17.586], [6.379, 4.545, 12.368], [9.213, 6.368, 16.135], [9.451, 5.178, 13.84]]}, "notes_on_the_results": {"known_limit": "Where our DFT code holds a lanthanide's 4f shell in the core, it uses pslibrary's PAW files with an added f projector. That projector was set by agreement with VASP, so a repeat in VASP isn't wholly independent. "}, "run_times": ["melt and quench of 2 cells with the learned potential PET-MAD, 64 runs (162 atoms): 2,756 to 5,917 s each on 4 vCPUs (AMD EPYC, Intel Xeon).", "r²SCAN relaxation in our DFT code, 128 runs (162 atoms): 117 to 657 s each on 16 vCPUs (AMD EPYC, Intel Xeon).", "HSE06 single point in our DFT code, 3 runs (162 atoms): 577 to 1,061 s each on 16 vCPUs (AMD EPYC, Intel Xeon)."]}